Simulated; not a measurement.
{"formula": "C21H21OP", "space_group": "R3", "property": "band gap under pressure", "method": {"name": "r²SCAN+rVV10, from cells of slightly less and more volume with the shape and atoms relaxed, at 0 K", "program": "dft", "known_error": "In our tests of r²SCAN on nine mostly stiff crystals without moments, the gap's dE/d ln V was on average 1.0 eV from the measured one and its dE/dP 7 meV per GPa, though a soft crystal's error per GPa can be many times that."}, "notes": ["Its molecules, chains or layers are only weakly bound to one another, so the modulus, and any slope per GPa, is rough.", "The remaining notes are on the crystal's structure and ground state.", "In a crystal of molecules, the gap in r²SCAN+rVV10 was typically 35 to 45% narrower than by G₀W₀ in our tests."], "structure": {"cell": {"a": 16.261, "c": 5.424}, "sites": [["C", "9b", 0.0026, 0.483, 0], ["C", "9b", 0.0123, 0.5585, 0.6112], ["C", "9b", 0.0628, 0.1897, 0.0822], ["C", "9b", 0.0695, 0.2404, 0.296], ["C", "9b", 0.0963, 0.8649, 0.9068], ["C", "9b", 0.11, 0.0187, 0.0402], ["C", "9b", 0.1516, 0.7807, 0.1589], ["H", "9b", 0.0134, 0.2095, 0.4324], ["H", "9b", 0.064, 0.8711, 0.7381], ["H", "9b", 0.0833, 0.7313, 0.8069], ["H", "9b", 0.104, 0.0293, 0.843], ["H", "9b", 0.1504, 0.3694, 0.4994], ["H", "9b", 0.1669, 0.0846, 0.1185], ["H", "9b", 0.1618, 0.7203, 0.1872], ["P", "3a", 0, 0, 0.1806], ["O", "3a", 0, 0, 0.4563]], "relaxed_in": "r²SCAN+rVV10", "starting_structure": "a measured one from the Crystallography Open Database"}, "values": {"gap_slope_with_pressure_meV_per_GPa": -136, "gap_slope_with_log_volume_eV": 1.57, "least_direct_gap_slope_with_log_volume_eV": 1.54, "hydrostatic_bulk_modulus_GPa": 11.5}, "ground_state": {"method": "r²SCAN+rVV10", "program": "dft", "energy_above_hull_meV_per_atom": 124, "band_gap_eV": 4.23, "magnetic_order": "none"}, "notes_on_the_results": {"notes": ["With 2% less and more volume (steps of 0.02 in ln V), and the shape and atoms relaxed, the pressure changes by +0.25 and −0.21 GPa, which is a bulk modulus of 11.5 GPa. Each 1% of volume changes a by 0.33% and c by 0.34%.", "The r²SCAN+rVV10 gap changes by −32 meV when squeezed and by +31 meV when stretched, so dE/d ln V is 1.57 eV and dE/dP is −136.0 meV per GPa.", "The least direct gap changes by −31 meV when squeezed and by +30 meV when stretched, so its dE/d ln V is 1.54 eV and its dE/dP is −134.0 meV per GPa.", "The remaining notes are on the crystal's structure and ground state.", "Its volume ends 6% smaller than in the measured structure from which it began. The calculation leaves out thermal and zero-point expansion."]}, "run_times": {"this_property": ["r²SCAN+rVV10 relaxation in a fixed cell, 7 runs (44 atoms, 112 k-points): from 12 s (1 step) to 30 s (7 steps) on 16 vCPUs (AMD EPYC), summing to 2.0 min.", "r²SCAN+rVV10 single point with band energies, 3 runs (44 atoms, 28 k-points, bands at 33 k-points): 10 s each on 16 vCPUs (AMD EPYC), summing to 30 s.", "Together these used 40 vCPU-minutes."]}}